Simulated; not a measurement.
{"formula": "Cs3Ce2AgS6", "space_group": "C2/m", "property": "effective masses", "method": {"name": "r²SCAN+rVV10 without spin–orbit coupling or phonons, as the bare bands' conductivity masses, averaged over each edge's carriers at 300 K", "program": "The DFT code and BoltzTraP2 26.3.1"}, "notes": ["A carrier's mass is the harmonic mean over directions.", "The distance to the next band is the least at one k-point, among the states within 0.1 eV of the edge.", "A density-of-states mass gives the effective density of states at 300 K, and can lie under the conductivity mass where a band isn't parabolic.", "Values are capped at 50 mₑ. A heavier mass is only rough, and the interpolation's noise can make it far too light.", "Coordinates of k are in the reciprocal axes of the conventional cell.", "The remaining notes are on the crystal's structure and ground state.", "r²SCAN leaves the 4f electron of trivalent Ce at the Fermi level, which can make an insulator a metal. A partly filled 4f shell has several states in r²SCAN, and a calculation can end in one that is up to 0.1 eV per atom above the lowest.", "r²SCAN+rVV10 puts Cu's and Ag's filled d levels too high, so such a compound's gap is typically 0.6 to 1.1 eV too narrow, and can close."], "caution": "Some of these results are doubtful; see the notes after them.", "values": {"electron_mass_mₑ": "over 50", "electron_masses_by_direction_mₑ": {"along a": "over 50", "along b": "over 50", "normal to the ab plane": "over 50"}, "electron_density_of_states_mass_mₑ": 22, "effective_density_of_conduction_states_at_300_K_per_cm3": 2.7e+21, "conduction_bottom_at": "zone-boundary point k = (0, 0, 0.5)", "distance_to_the_next_conduction_band_eV": 0.0, "hole_mass_mₑ": 2.6, "hole_masses_by_direction_mₑ": {"along [10−1]": 0.98, "along b": 14, "at 8° from [101]": 17}, "hole_density_of_states_mass_mₑ": 7.0, "effective_density_of_valence_states_at_300_K_per_cm3": 4.7e+20, "valence_top_at": "near k = (0.17, 0.02, −0.31)", "distance_to_the_next_valence_band_eV": 0.1}, "structure": {"cell": {"a": 7.063, "b": 12.393, "c": 8.306, "beta": 106.07}, "sites": [["Cs", "2a", 0, 0, 0], ["Cs", "4g", 0, 0.344, 0], ["Ag", "2d", 0, 0.5, 0.5], ["Ce", "4h", 0, 0.1668, 0.5], ["S", "4i", 0.2154, 0, 0.6779], ["S", "8j", 0.2391, 0.322, 0.6887]], "relaxed_in": "r²SCAN+rVV10", "starting_structure": "a calculated one from the Alexandria database"}, "ground_state": {"method": "r²SCAN+rVV10", "program": "dft", "energy_above_hull_meV_per_atom": 61, "magnetic_order": "none"}, "notes_on_the_results": {"notes": ["The conduction band comes within 0.02 eV of its bottom at a point near k = (0.17, 0.02, −0.31) too.", "Electrons, whose edge lies at the zone-boundary point k = (0, 0, 0.5): 53 mₑ along a, 57 along b and 1100 normal to the ab plane, with a harmonic mean of 81. Their band comes within 0.02 eV of that edge at a point near k = (0.17, 0.02, −0.31), where the gap counts as direct. Their density-of-states mass, with all bands and valleys, is 22.5 mₑ. At the edge's own wavevector, the next band lies 0.06 eV higher. Among the states within 0.1 eV of the edge, that vertical distance falls to zero.", "The gap of these bands, 0.92 eV, is well under HSE06's with spin–orbit coupling, 1.73, so their edges may be other states than the real ones, or have other shapes.", "The conduction band may be cerium's 4f, which r²SCAN misplaces.", "The remaining notes are on the crystal's structure and ground state.", "Its Ce comes out tetravalent, with no moment, which is doubtful in a compound without N, O, F or Cl: in our tests Ce was trivalent in all 30 such compounds that had a gap and a measured structure, though most of their formulas ask for that. So the real crystal, if it exists, may have moments on Ce, and then a narrower gap or none, whatever the method's usual error."], "on_the_method": {"known_error": "We have no test on bands as narrow as its electrons', whose masses depend strongly on the functional, and whose real carriers often hop as small polarons."}}, "run_times": {"this_property": ["r²SCAN+rVV10 single point with band energies, 5 runs (12 atoms, 80 k-points): from 11 s (bands at 55 k-points) to 46 s (bands at 320 k-points) on 16 vCPUs (Intel Xeon), summing to 2.1 min.", "r²SCAN+rVV10 single point with band energies (12 atoms, 80 k-points, bands at 1 k-point): 24 s on 4 vCPUs (Intel Xeon).", "BoltzTraP2, band interpolation and Boltzmann transport (12 atoms, 15 bands, 579 irreducible k-points): 9 s on 4 vCPUs (Intel Xeon).", "Together these used 36 vCPU-minutes."]}}